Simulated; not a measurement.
{"formula": "Co2C", "space_group": "Pnnm", "property": "magnetic ordering temperature, exchange couplings and magnons", "method": {"name": "r²SCAN linear response, with a classical Monte Carlo", "program": "The DFT code and UppASD 6.0.2"}, "notes": ["The spins are turned slightly, with all the electrons free to relax, and the energy is mapped on E = −Σ J e·e over pairs of unit vectors, so a positive J favours parallel spins.", "The model leaves out anisotropy, which can hold a collinear order against a small gain.", "The Curie–Weiss temperature is much rougher than an ordering temperature, and can have the wrong sign where couplings compete.", "A coupling's neighbours are the number of such pairs that an atom of its first site has, on average.", "The remaining notes are on the crystal's structure and ground state.", "r²SCAN puts the magnetic metals Cr, Fe and Co too low in energy beside many of their compounds, so one that has been made can seem unstable, most of all where that element is among its competing phases.", "r²SCAN can give a metal moments that are too large, or that the real one lacks, and can choose the wrong order."], "caution": "Some of these results are doubtful; see the notes after them.", "structure": {"cell": {"a": 4.293, "b": 4.41, "c": 2.855}, "sites": [["Co", "4g", 0.2591, 0.3469, 0], ["C", "2a", 0, 0, 0]], "relaxed_in": "r²SCAN", "starting_structure": "a measured one from the Crystallography Open Database"}, "values": {"neel_temperature_K": null, "mean_field_temperature_K": null, "curie_weiss_temperature_K": -46, "model_keeps_the_order": false, "magnon_bandwidth_meV": null, "mean_spins_with_what_they_induce_μB": {"Co": 0.66}, "chief_couplings": [{"pair": "Co–Co", "distance_Å": 2.47, "neighbours": 1, "spins": "opposed", "J_meV": -1.1}, {"pair": "Co–Co", "distance_Å": 2.6, "neighbours": 1, "spins": "opposed", "J_meV": 7.8}, {"pair": "Co–Co", "distance_Å": 2.63, "neighbours": 4, "spins": "parallel", "J_meV": 10.3}, {"pair": "Co–Co", "distance_Å": 2.72, "neighbours": 4, "spins": "opposed", "J_meV": -6.8}, {"pair": "Co–Co", "distance_Å": 2.85, "neighbours": 2, "spins": "parallel", "J_meV": -8.6}, {"pair": "Co–Co", "distance_Å": 3.69, "neighbours": 1, "spins": "opposed", "J_meV": 0.14}, {"pair": "Co–Co", "distance_Å": 4.29, "neighbours": 2, "spins": "parallel", "J_meV": -3.2}, {"pair": "Co–Co", "distance_Å": 4.97, "neighbours": 4, "spins": "parallel", "J_meV": -2.5}, {"pair": "Co–Co", "distance_Å": 5.25, "neighbours": 4, "spins": "parallel", "J_meV": 3.7}]}, "ground_state": {"method": "r²SCAN", "program": "dft", "energy_above_hull_meV_per_atom": 251, "magnetic_order": "antiferromagnetic"}, "notes_on_the_results": {"notes": ["In this calculation it is a metal.", "All of one atom's couplings add up to: Co +43.5 meV. In such a sum each counts as positive where it favours this order. The model fades them out between 12 and 24 Å, and each sum is of the faded ones, though the chief couplings are given whole. In the model, parallel spins lie 28 meV per spin above this order, with the structure held.", "Cooled in UppASD, the model ends in a spiral or canted state, 3.3 meV per spin below this order. That gain is 13.1% of the cooled state's energy. In that state the Co–Co pairs at 2.72 Å that are opposed in this order have a mean cosine of −0.15, and the Co–Co pairs at 4.97 Å that are parallel in this order have a mean cosine of −0.78.", "In a classical Monte Carlo (UppASD) the cooled state orders at 106 K, against 193 K in mean field. Since that state isn't the collinear order that was calculated, neither of its temperatures is given as a value. Couplings from small turns may not hold so far from the calculated order, so they suggest only that turning some spins would lower it. Moments this small change their size as they turn, which the model leaves out, so the temperatures may be wrong by a factor of two or more.", "The response is on a k-mesh of 1,728 points, with a smearing of 0.1 eV.", "A metal's distant couplings converge slowly. In our test on 142 metals of up to 16 atoms, by the force theorem, a k-mesh 1.5 times as fine, with the couplings faded out by 36 Å, changed the mean-field temperature by a median 1%. It changed those stiffnesses and magnon speeds that we would give as values by a median 3%, and one in ten by over 14%, and it reversed the order's stability against small turns in 9 of the metals."]}, "run_times": {"this_property": ["r²SCAN single point (6 atoms, 280 k-points, spin-polarised, light settings): 34 s on 4 vCPUs (AMD EPYC).", "r²SCAN single point with exchange couplings (6 atoms, 1,728 k-points, spin-polarised): 24 min on 8 vCPUs (Intel Xeon).", "UppASD, classical Heisenberg Monte Carlo temperature scan with the model's ground state (4 spins and 8,556 couplings per cell, supercells of some thousands of spins): 20 min on 4 vCPUs (AMD EPYC).", "Together these used 4.6 vCPU-hours."]}}